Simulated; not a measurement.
{"formula": "La2Pt3Si", "space_group": "Pmm2", "property": "orbital make-up of the electronic states", "method": {"name": "r²SCAN, with Löwdin's projections of the states", "program": "our DFT code", "known_error": "In our tests on 61 crystals, our DFT code and VASP agreed within 0.05 eV on a centre and 1 point on a share nine times in ten, but another choice of orbitals often changes a share by 10 to 60% of itself, and typically moves a centre by 0.1 eV, or by 0.3 for an early metal's d and 0.7 for a metal's p."}, "notes": ["Our DFT code projects the states on free atoms' orbitals, made orthogonal by Löwdin's method, and our own script averages over energy, so counts and shares are approximate.", "A shell's centre is the mean energy of the middle 80% of its filled states, over all its element's atoms, and its marks are the means around their 10% and 90% points. Its count includes its share of the bonds, so a formally empty shell has one too.", "Energies are from the Fermi level, and states are counted down to −12 eV, or −17 for La 5d and Si 3p. A shell may have gaps between its marks, so its centre is a mean and needn't be a level. Weight in a distant band can pull a mark far out, and the centre too.", "Densities of states are of both spins, and are converged to about 5%, except beside narrow peaks and in dips. Those at the Fermi level are averaged over about 0.1 eV, so beside a steep edge they take in its tail.", "The rest of the states lies in shells that aren't named, such as most elements' outer s, or in no orbital, as between the atoms. Most metals' empty p shells aren't projected on, so their neighbours' counts and shares take in part of that weight.", "The d shell of La is wide enough to take in part of the neighbours' states, so its weight in the filled states and at the Fermi level can be too high.", "The f shell of La is empty in the free atom, so its count is mixed in from other states, and its weight in the filled states and at the Fermi level depends much on the projection.", "These states are calculated without spin–orbit coupling, which would split Pt 5d."], "values": {"filled_shells": {"La 5d": {"electrons_per_atom": 2.0, "centre_eV": -3.01, "lower_mark_eV": -6.1, "upper_mark_eV": -0.4}, "La 4f": {"electrons_per_atom": 0.2, "centre_eV": -2.35, "lower_mark_eV": -4.6, "upper_mark_eV": -0.3}, "Pt 5d": {"electrons_per_atom": 9.0, "centre_eV": -3.48, "lower_mark_eV": -5.0, "upper_mark_eV": -1.7}, "Si 3p": {"electrons_per_atom": 2.7, "centre_eV": -3.29, "lower_mark_eV": -5.8, "upper_mark_eV": -0.4}}, "states_at_the_fermi_level_per_eV_per_atom": 0.53, "mean_states_per_eV_per_atom_in_ranges_from_the_fermi_level": {"−1.5 to 0 eV": 0.53, "−0.3 to 0 eV": 0.46, "0 to 0.3 eV": 0.63, "0 to 1.5 eV": 0.7}, "shares_at_the_fermi_level_percent": {"La 5d": 35, "Si 3p": 22, "Pt 5d": 21, "La 4f": 5, "the rest": 17}, "states_at_the_fermi_level_per_eV_per_atom_of_its_element": {"La 5d": 0.56, "La 4f": 0.081, "Pt 5d": 0.23, "Si 3p": 0.71}}, "structure": {"cell": {"a": 4.043, "b": 4.273, "c": 7.782}, "sites": [["La", "1a", 0, 0, 0], ["La", "1b", 0, 0.5, 0.4827], ["Pt", "1c", 0.5, 0, 0.3322], ["Pt", "1c", 0.5, 0, 0.6794], ["Pt", "1d", 0.5, 0.5, 0.117], ["Si", "1d", 0.5, 0.5, 0.8122]], "relaxed_in": "r²SCAN", "starting_structure": "a calculated one from the Alexandria database"}, "ground_state": {"method": "r²SCAN", "program": "our DFT code", "energy_above_hull_meV_per_atom": 39, "magnetic_order": "none"}, "notes_on_the_results": {"notes": ["Within 1.5 eV of the Fermi level the density of states, per eV and atom and averaged over about 0.1 eV, is highest (0.94) at the upper end of that range. Within 1.5 eV of the Fermi level it is lowest (0.45) at −0.25 eV."]}, "run_times": {"this_property": ["Our DFT code, r²SCAN single point with density of states (6 atoms, 360 k-points, 2,160-point k-mesh for the density of states): 29 s on 16 vCPUs (AMD EPYC)."]}}